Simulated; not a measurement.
{"formula": "Pd3S", "space_group": "I-4", "property": "Bader charges", "method": {"name": "r²SCAN, with Bader's analysis of the density", "program": "our DFT code", "known_error": "In our tests on over 100 crystals, our DFT code's and VASP's mean charges of an element differed by 0.01 e in the median, and by about 0.3 e at most, in perchlorates, where our DFT code's match a calculation with all the electrons."}, "notes": ["Sites are numbered by element in the order of the structure's list, and are given only where an element's atoms differ by 0.05 e or more.", "A Bader charge is not an oxidation state: in a salt it's usually smaller, and in an alloy it also counts how the atoms share the space.", "Our own script averages the atoms' charges, and gives any maximum of the density on a bond between two like atoms of a non-metal or metalloid to those atoms.", "Electrons between the atoms, as in an electride, count as an atom's unless the density has a maximum there."], "structure": {"cell": {"a": 10.05, "c": 4.742}, "sites": [["Pd", "8g", 0.0219, 0.1434, 0.2442], ["Pd", "8g", 0.0924, 0.6009, 0.4759], ["Pd", "8g", 0.185, 0.7042, 0.9742], ["S", "8g", 0.0095, 0.2258, 0.7396]], "relaxed_in": "r²SCAN", "starting_structure": "a calculated one from the Alexandria database"}, "values": {"mean_charges_e": {"Pd": 0.12, "S": -0.35}, "charges_of_unlike_sites_e": {"Pd1": 0.16, "Pd2": 0.08, "Pd3": 0.11}, "mean_basin_volumes_Å3": {"Pd": 15.4, "S": 13.8}}, "ground_state": {"method": "r²SCAN", "program": "our DFT code", "energy_above_hull_meV_per_atom": 103, "magnetic_order": "none"}, "notes_on_the_results": {"notes": ["The remaining notes are on the crystal's structure and ground state.", "The crystal lies 103 meV per atom above another structure of this formula, one from the Materials Project in space group Cmcm."]}, "run_times": {"this_property": ["Our DFT code, r²SCAN single point with Bader charges (16 atoms, 375 k-points): 33 s on 16 vCPUs (Intel Xeon)."]}}